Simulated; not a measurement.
{"formula": "Cu2SeS3", "space_group": "Pm", "property": "band gap", "method": {"name": "HSE06, without phonons or spin–orbit coupling", "program": "dft", "known_error": "In our tests HSE06 closed several narrow gaps, of up to 0.3 eV, and an optical one of 0.75 eV. A zero can also be false where the real crystal has a lower symmetry."}, "notes": ["The calculation keeps the crystal's symmetry, so it could miss a gap that needs orbitals or charges to order, or atoms to pair."], "structure": {"cell": {"a": 4.782, "b": 3.636, "c": 5.931, "beta": 90.17}, "sites": [["Cu", "1a", 0, 0, 0], ["Cu", "1b", 0.4755, 0.5, 0.4768], ["Se", "1a", 0.8107, 0, 0.6022], ["S", "1a", 0.1716, 0, 0.379], ["S", "1b", 0.3205, 0.5, 0.8894], ["S", "1b", 0.6631, 0.5, 0.0938]], "relaxed_in": "r²SCAN", "starting_structure": "a calculated one from the Open Quantum Materials Database"}, "values": {"band_gap_eV": 0.0}, "ground_state": {"method": "r²SCAN", "program": "dft", "energy_above_hull_meV_per_atom": 34, "band_gap_eV": 0.0, "magnetic_order": "none"}, "run_times": {"this_property": ["HSE06 single point with band energies (6 atoms, 168 k-points, bands at 8 k-points): 1.9 min on 16 vCPUs (AMD EPYC).", "HSE06 single point (6 atoms, 168 k-points): 53 s on 16 vCPUs (AMD EPYC).", "Together these used 45 vCPU-minutes."]}}